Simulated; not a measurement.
{"formula": "EuZnAsF", "space_group": "P4/nmm", "property": "lattice thermal conductivity", "of": {"temperature_K": 600}, "method": {"name": "the phonons' Boltzmann equation with three-phonon, four-phonon and isotope scattering but none by spins, and wave-like tunnelling between branches, on forces from r²SCAN", "program": "The DFT code, phono3py 4.13 and FourPhonon 1.3, with our own scripts for the force constants", "known_error": "In our tests near 300 K, some in PBEsol, crystals that were too anharmonic for this method or had imaginary modes came out at 0.3 to 4 times the measured value."}, "notes": ["The crystal is taken as perfectly ordered, and any mixing of its elements on one kind of site, as in a solid solution, would usually lower the conductivity, and greatly if their masses differ widely.", "Wavevectors q are in the reciprocal axes of the conventional cell.", "The remaining notes are on the crystal's structure and ground state.", "r²SCAN can make the volume of a compound of divalent Eu 5% too small.", "r²SCAN puts europium's filled 4f states too high, so the real gap may be much wider than r²SCAN's.", "r²SCAN can choose the wrong magnetic order, or give one to a crystal that really has none."], "caution": "Some of these results are doubtful; see the notes after them.", "values": {"conductivity_W_per_m_K": null}, "structure": {"origin_choice": 2, "cell": {"a": 4.072, "c": 8.969}, "sites": [["Eu", "2c", 0.25, 0.25, 0.3402], ["Zn", "2a", 0.75, 0.25, 0], ["As", "2c", 0.25, 0.25, 0.8275], ["F", "2b", 0.75, 0.25, 0.5]], "relaxed_in": "r²SCAN", "starting_structure": "a calculated one from the Open Quantum Materials Database"}, "ground_state": {"method": "r²SCAN", "program": "dft", "energy_above_hull_meV_per_atom": 0, "magnetic_order": "antiferromagnetic"}, "notes_on_the_results": {"notes": ["The conductivity isn't settled, since in displacements as large as thermal motion's at 600 K the cubic forces are 31.5% of the harmonic ones, and we trust force constants of the lattice at rest only up to 30%. Its phonons' widths are on average 4.9% of their frequencies. The fitted force constants give no imaginary phonon.", "The solution itself came to 1.95 W/(m K), as a mean over directions. That and the figures below may be far off, and count as no values. In our tests, crystals that were too anharmonic mostly came out at 0.4 to 0.9 times their measured conductivities, but CuI at 4 times. The force constants were fitted to the forces in 48 randomly displaced supercells, without the long-range forces of Born charges, for which the crystal's gap in r²SCAN is too narrow.", "By direction, the solution came to 2.16 W/(m K) in the plane of a and b, and 1.53 along c.", "The forces are those of the antiferromagnetic state that was calculated, at 0 K. Its spins then have less symmetry than the crystal, so the fit averages the force constants over their domains, and misses the harmonic forces by 1.5%. Heat that the spins carry is left out, and so is their scattering of phonons. That scattering would lower the lattice's part, above all where the spins are disordered. In our test at 300 K, MnF₂, MnO and MnTe, and NiO and Fe₂O₃ with a U, came out at 0.7 to 1.4 times their measured conductivities, but Cr₂O₃ at 3.4 times.", "The heat capacity is 2.20 MJ/(m³ K). In displacements as large as classical thermal motion's, the cubic forces are 32% of the harmonic ones. The strongest bonds set that figure, which says little of a loosely held atom. Over all the modes, most of which carry little heat, the phonons' widths are on average 4.9% of their frequencies. Four-phonon collisions make 15% of the scattering of those that carry the heat.", "Half of the heat is carried by phonons below 45 cm⁻¹, and nine tenths below 119, in a spectrum that reaches 307 and whose widest gap runs from 132 to 156. Half is carried by free paths of over 11 nm, in modes that hold 1.2% of the heat capacity. Half is carried by phonons that are faster than 2.0 km/s, and half by those that live longer than 5.5 ps. These medians follow whichever modes still carry the heat, so more scattering can raise them.", "By frequency, in steps of 25 cm⁻¹ from zero, the shares of the heat are 19, 35, 23, 10, 3, 0, 1, 1, 1 and 2%, with 4% above 250. By branch, counted from the lowest at each wavevector, the first 6 carry 23, 19, 29, 4, 5 and 4%, and the other 18 together 16%.", "These are the 8 modes with the largest shares of the heat on this mesh of 1,183 wavevectors, each with its number of equivalent wavevectors, its frequency, speed and lifetime, and their joint share: branch 3 at q = (1/13, 0, 0), ×4, 26 cm⁻¹, 4.1 km/s, 33 ps, 5.8%; branch 3 at q = (0, 0, 1/7), ×2, 18 cm⁻¹, 3.4 km/s, 110 ps, 5.2%; branch 1 at q = (1/13, 0, 1/7), ×8, 17 cm⁻¹, 2.0 km/s, 67 ps, 4.4%; branch 3 at q = (1/13, 0, 1/7), ×8, 33 cm⁻¹, 3.9 km/s, 12 ps, 3.0%; branch 3 at q = (1/13, 1/13, 0), ×4, 34 cm⁻¹, 3.7 km/s, 16 ps, 2.0%; branch 2 at q = (1/13, 1/13, 0), ×4, 23 cm⁻¹, 2.5 km/s, 36 ps, 1.9%; branch 1 at q = (1/13, 0, 0), ×4, 13 cm⁻¹, 2.0 km/s, 42 ps, 1.8%; branch 1 at q = (1/13, 1/13, 1/7), ×8, 21 cm⁻¹, 2.0 km/s, 22 ps, 1.3%. The modes nearest Γ also stand for the longer waves that the mesh misses, so their shares, and those of the lowest frequencies, depend on the mesh. The four-phonon rates are sampled at random, so the lifetime and share of a mode that is scattered mostly that way can be far off.", "It would be 19% higher without four-phonon scattering, the same with one isotope of each element, and 1% lower by relaxation times, which treat every collision as resisting the flow. Tunnelling between modes gives 8% of it, or 0.15 W/(m K), which is left out of the shares of the heat above. Our own correction for the longest sound waves, which phono3py's mesh samples poorly, gives 11% of the conductivity. In grains of 100 nm, whose walls scatter every phonon, it is 1.52 W/(m K), or 78% as much. That includes 0.15 W/(m K) of tunnelling, which was calculated again with the walls' scattering added to the modes' widths. Of the heat in those grains, tunnelling aside, half is carried below 56 cm⁻¹ and nine tenths below 209, and the lowest three branches carry 63%. With tunnelling, the conductivity within such a grain is 1.75 W/(m K) along a, 1.75 along b and 1.07 along c. Tunnelling isn't calculated again for the mean values without four-phonon scattering and with one isotope of each element, but is held at 0.15 W/(m K).", "By the fitted force constants, the lowest optical mode at Γ is 70 cm⁻¹, moving the atoms mostly perpendicular to c, with 43% of its kinetic energy on Zn, 39% on Eu and 14% on As; and the lowest mode of the waves that double the cell, at Z, is 38 cm⁻¹, moving the atoms mostly perpendicular to c, with 82% of its kinetic energy on Eu. Under 40 cm⁻¹ the fit can be off by tens of cm⁻¹, and can hide a weak instability. A mode can be low because its atoms are heavy, so these shares needn't show which atom is held most loosely.", "At 600 K its phonons are strongly damped. Heat then also shifts their frequencies, which is left out, and can change the value by a third or more.", "A separate calculation of its harmonic spectrum, by frozen waves, found no imaginary mode at its own wavevectors.", "The remaining notes are on the crystal's structure and ground state.", "Going by its formulas, the lowest mixture of competing phases holds more trivalent Eu than the crystal does. r²SCAN binds that ion too weakly, and so puts the crystal too low against that mixture."]}, "run_times": {"this_property": ["Drawing of randomly displaced supercells: 1 s on 4 vCPUs (AMD EPYC).", "r²SCAN single point, 52 runs (spin-polarised): from 57 s (48 atoms, 18 k-points) to 7.1 min (80 atoms, 48 k-points) on 16 vCPUs (AMD EPYC), summing to 2.2 h.", "phono3py and FourPhonon, phonon Boltzmann transport with three-phonon scattering and randomly sampled four-phonon processes, after a fit of force constants to given forces (8 atoms, 1,183 three-phonon q-points): 1.9 min on 16 vCPUs (AMD EPYC).", "Together these used 35 vCPU-hours."]}}